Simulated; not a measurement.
{"formula": "Sr2RhNbO6", "space_group": "Fm-3m", "property": "relaxed structure and formation energy", "method": {"name": "r²SCAN", "program": "dft", "known_error": "On oxides and halides in our tests, it missed measured formation enthalpies by 0.07 eV per atom and volumes by 1% on average. Its competing phases and elements may have used any of our builds. Put on one zero, their energies agreed within 0.13 meV per atom in nine of ten, but about one magnetic run in fifty ended in another state."}, "notes": ["A learned potential took the relaxation's first steps, and DFT finished it. No distortion of lower symmetry was looked for, except any that an order of spins or orbitals brings, so the crystal may be unstable against one.", "The hull is built from a list of measured and predicted phases of these elements, in the same method. Most of those were relaxed by a learned potential and then loosely by DFT, which in a few left the potential's cell as it was.", "In our tests the cohesive energies of 22 transition metals missed by 0.4 eV per atom on average, and a compound carries its elements' errors in proportion.", "The formation energy is relative to fcc Sr (ferromagnetic in r²SCAN, unlike the real metal; the moments lower that metal by about 8 meV per Sr atom), fcc Rh, bcc Nb and O₂ molecules.", "In our tests on compounds of Rh, Ir, Pd, Pt or Au with oxygen or a halogen, the gap in r²SCAN was typically 30 to 50% narrower than HSE06's, which may itself be too wide."], "values": {"formation_energy_eV_per_atom": -2.675, "energy_above_hull_meV_per_atom": 8, "cohesive_energy_eV_per_atom": 5.93, "band_gap_eV": 1.56, "gap_is_direct": true, "least_direct_gap_eV": 1.56, "density_g_per_cm3": 6.18, "volume_Å3_per_atom": 12.56, "magnetic_order": "none", "dimensions_of_bonding": 3, "is_polar": false, "nearest_neighbours_Å": {"Nb–O": 1.97, "Rh–O": 2.01, "Sr–O": 2.81}, "neighbours": {"Sr": "12 O at 2.81 Å [SrO₁₂ cuboctahedron]", "Rh": "6 O at 2.01 Å [RhO₆ octahedron]", "Nb": "6 O at 1.97 Å [NbO₆ octahedron]", "O": "1 Nb at 1.97 Å, 1 Rh at 2.01 Å (Nb–O–Rh 180°) and 4 Sr at 2.81 Å"}, "shortest_distances_of_other_pairs_Å": {"Sr–Rh": 3.44, "Sr–Nb": 3.44, "Sr–Sr": 3.97, "Rh–Nb": 3.97}, "lowest_mixture_of_other_formulas": [{"formula": "Sr5Nb4O15", "space_group": "P-3c1", "share_of_atoms": 0.533, "formation_energy_eV_per_atom": -3.215, "structure_is_from": "the Materials Project"}, {"formula": "SrRh2O4", "space_group": "Pnma", "share_of_atoms": 0.311, "formation_energy_eV_per_atom": -1.602, "structure_is_by_analogy": true}, {"formula": "Sr4RhNbO8", "space_group": "Cmmm", "share_of_atoms": 0.156, "formation_energy_eV_per_atom": -2.795, "structure_is_by_analogy": true}], "energy_above_that_mixture_meV_per_atom": -27}, "structure": {"cell": {"a": 7.949}, "sites": [["Sr", "8c", 0.25, 0.25, 0.25], ["Rh", "4a", 0, 0, 0], ["Nb", "4b", 0.5, 0.5, 0.5], ["O", "24e", 0.2525, 0, 0]], "relaxed_in": "r²SCAN", "before_relaxation": {"source": "a calculated one from the Alexandria database", "space_group": "Fm-3m", "cell": {"a": 8.054}, "sites": [["Sr", "8c", 0.25, 0.25, 0.25], ["Rh", "4a", 0, 0, 0], ["Nb", "4b", 0.5, 0.5, 0.5], ["O", "24e", 0.252, 0, 0]]}}, "notes_on_the_results": {"notes": ["Through its 12 O, Sr shares faces with 6 Sr, 4 Rh and 4 Nb, and corners with 12 Sr. Through its 6 O, Rh shares faces with 8 Sr, and corners with 6 Nb. Through its 6 O, Nb shares faces with 8 Sr, and corners with 6 Rh.", "The crystal lies 8 meV per atom above another structure of this formula, one from our own calculations in space group P2_1/c. That structure has a formation energy of −2.683 eV per atom and 12.5 Å³ per atom, and is listed with 20 atoms in its primitive cell. On its own mesh of k-points, that structure's gap is 1.5 eV in r²SCAN.", "No moments survive from a start with parallel spins.", "The band gap is direct, at X. The conduction bands are as low at Γ, to within 0.01 eV."]}, "run_times": {"relaxation_and_ground_state": ["The learned potential PET-MAD, first guess at the structure, which DFT may not use (10 atoms): 12 s on 4 vCPUs (AMD EPYC).", "r²SCAN single point, 2 runs (10 atoms): 6 s (7×7×7 k-mesh) and 8 s (4×4×4 k-mesh, spin-polarised) on 4 vCPUs (AMD EPYC).", "r²SCAN relaxation (10 atoms, 4×4×4 k-mesh, 4 steps): 6 s on 4 vCPUs (AMD EPYC).", "r²SCAN single point with band energies, 2 runs (10 atoms, 4×4×4 k-mesh): 5 s (bands at 6 k-points) and 7 s (bands at 33 k-points) on 4 vCPUs (AMD EPYC).", "Together these used 2.9 vCPU-minutes."]}}